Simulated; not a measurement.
{"material": "amorphous SiO₂/largely crystalline HfO₂ with an oxide layer of 50% Ba and 50% La", "family": "dipole layers between amorphous silica and largely crystalline hafnia", "design": {"dopant": "Ba", "codopant": "La", "share": 50}, "added_cations_1e14_per_cm2": {"Ba": 3.63, "La": 3.63}, "method": "Learned potentials made this structure. NEP89 quenched the two films, and PET-MAD relaxed them, and then, with every mass set to 25 u, melted the middle of the stack at 5000 K, held it at 3200 K for 4.5 ps, cooled it to 1400 K in 9 ps and then to 100 K, and relaxed it. r²SCAN at 500 eV (PAW, Γ point, dipole correction) then relaxed it for up to 12 steps, towards 0.12 eV/Å. Atoms tagged 0 stayed where the potentials put them, and those tagged 2 moved as one body. The undoped stacks' and crystalline oxides' values were calculated beforehand in the DFT code, with the same PAW files. A threshold shift is the vacuum step of a blank, which is the same stack with a layer of HfO₂, less this stack's.", "check_against_measurements": "This method missed its check: for six elements, differences between mean shifts were 0.32 V off, where 0.25 was allowed and predicting no change gives 0.44. That supports a large change's direction, and not its size. The other quantities are unchecked. No measured shift was compared for Ba.", "limits": "There is no silicon channel, gate metal or fixed charge, and the layer was put at the interface by hand. The potentials have no explicit long-range electrostatics. PET-MAD's energies favour large dipoles more than r²SCAN's do, so it probably exaggerates differences between layers. The slab's free faces can set its gap. The melt's height is fixed by an assumed volume for each oxide, which the added thickness mostly repeats.", "note": "This is one small glass. Its step scatters from glass to glass by 0.6 to 1.2 V, depending on the layer, so only the mean of many is a prediction. A state's shares are as the DFT code divides it among the atoms, and another division would give other shares.", "zero_of_the_shifts": "The blank only adds HfO₂ to HfO₂, which should shift nothing, yet its vacuum step lies 0.26 ± 0.05 V from that of the stack with no layer, for an unknown cause. So the zero of these shifts is unsure by about that much, and those from the blank were mostly more negative than the measured ones.", "threshold_shift_of_all_cells_V": {"mean": -1.017, "standard_error": 0.071, "cells": 128, "mean_from_the_stack_with_no_layer": -0.752}, "r2SCAN": {"vacuum_step_hafnia_less_silica_eV": -1.093, "slab_gap_eV": 4.368, "highest_filled_state_shares": {"Si": 0.02, "O": 0.95, "Hf": 0.01, "Ba": 0.01, "La": 0.01}, "lowest_empty_state_shares": {"Si": 0.02, "O": 0.47, "Hf": 0.32, "Ba": 0.07, "La": 0.12}, "threshold_shift_V": -0.534, "largest_force_left_eV_per_angstrom": 0.113, "dopants": {"Ba": {"effective_coordination_number": 5.76, "oxygen_bond_angstrom": 2.717, "share_of_its_oxygens_on_Si": 0.55, "share_of_its_oxygens_on_Hf": 0.45}, "La": {"effective_coordination_number": 5.75, "oxygen_bond_angstrom": 2.414, "share_of_its_oxygens_on_Si": 0.52, "share_of_its_oxygens_on_Hf": 0.52}}, "Si_O_Si_bridges": 42, "oxygens_on_one_Si": 12, "O_O_bonds": 0}, "structure_from_the_learned_potentials": {"cell_angstrom": [10.5, 10.5, 30.0], "elements": "Si Si O O Si O O Si O Si Si Si O O O O Si Si O O O O Si O O O O O Si O Si O O O O O Si O Si O Si O O O O O O O O O Si O Si Si Si Si O Si O O O O O Si Si O O O O O O Si O O O O O O Hf O O O O O Hf O O Hf O Hf O O Hf O O O Hf Hf O Hf Hf O O Hf O O O O Hf Hf O Hf Hf Hf O O O O Hf O O O O O O O Hf O Hf Hf O O Hf O O O O Hf Hf Hf O Hf O O Ba La La La O Ba O O Ba O La O O O O Ba O O", "tags": "100111101110010111010010101001011010100111000111111010001110000100111010112212212112222221111121121222211212222121211112221111112122212121211122111111111111111111", "positions_angstrom": [[6.878, 5.793, 13.486], [10.06, 7.42, 6.489], [2.42, 7.739, 7.627], [3.592, 8.192, 9.988], [3.027, 0.905, 14.888], [0.621, 3.465, 9.665], [6.118, 5.779, 10.138], [6.4, 3.985, 7.035], [5.914, 10.301, 11.032], [2.614, 1.752, 12.162], [9.799, 9.36, 14.127], [7.18, 6.887, 6.183], [9.618, 8.591, 7.541], [4.133, 2.111, 12.412], [2.889, 2.609, 8.551], [0.678, 9.514, 10.069], [0.422, 3.652, 11.25], [7.391, 4.813, 9.75], [6.654, 5.325, 6.093], [0.149, 5.206, 11.713], [2.307, 5.9, 5.832], [6.117, 7.909, 5.452], [4.913, 5.266, 11.123], [0.992, 3.598, 7.026], [4.203, 4.122, 10.208], [8.722, 7.001, 5.623], [9.693, 7.676, 11.263], [6.251, 1.048, 8.599], [8.091, 9.01, 7.906], [5.648, 4.939, 12.573], [3.432, 8.661, 8.478], [2.194, 0.945, 10.806], [2.081, 0.938, 13.543], [0.709, 1.144, 8.473], [7.322, 3.603, 10.828], [4.889, 4.062, 7.605], [9.315, 6.133, 11.392], [2.571, 5.163, 8.306], [4.986, 8.916, 6.077], [1.682, 7.847, 11.852], [1.618, 0.188, 9.468], [10.446, 9.764, 12.647], [0.806, 8.001, 5.585], [0.138, 6.085, 7.25], [6.625, 2.439, 6.454], [8.18, 9.457, 14.104], [8.106, 1.186, 10.508], [8.198, 5.89, 12.518], [9.656, 2.805, 11.825], [8.762, 5.631, 9.963], [3.293, 7.797, 11.52], [2.778, 10.134, 8.47], [0.378, 8.752, 11.46], [1.266, 2.675, 8.36], [3.678, 4.028, 8.672], [6.469, 0.862, 6.974], [3.685, 6.21, 11.568], [8.085, 2.374, 11.575], [10.247, 10.354, 15.334], [7.447, 4.266, 8.234], [7.717, 10.283, 6.918], [4.834, 8.659, 7.683], [3.55, 8.438, 5.39], [6.914, 0.248, 9.901], [1.484, 5.181, 7.08], [7.299, 7.582, 7.668], [1.667, 3.13, 12.159], [7.783, 9.454, 9.398], [2.351, 0.531, 16.364], [5.354, 0.035, 6.05], [7.138, 4.702, 14.644], [2.321, 7.546, 6.012], [10.406, 9.254, 18.412], [10.239, 7.837, 14.501], [3.653, 4.355, 24.558], [6.098, 7.849, 24.606], [10.131, 0.902, 19.841], [6.418, 6.097, 22.794], [7.535, 0.849, 23.074], [0.277, 6.143, 18.732], [3.697, 6.094, 22.598], [7.528, 2.269, 18.909], [5.161, 9.217, 19.451], [8.952, 9.597, 22.597], [7.536, 4.348, 23.08], [8.906, 7.849, 24.555], [3.652, 0.85, 24.549], [2.287, 7.846, 23.076], [6.093, 0.845, 24.599], [0.628, 4.217, 17.738], [4.83, 1.053, 20.481], [2.529, 4.355, 20.944], [9.12, 9.59, 20.331], [8.076, 6.377, 18.765], [8.9, 0.851, 24.55], [2.301, 1.996, 18.725], [1.202, 7.857, 19.197], [10.2, 6.097, 24.183], [10.296, 7.85, 20.635], [2.287, 4.348, 23.08], [4.952, 9.595, 24.178], [6.417, 2.599, 22.792], [1.172, 9.598, 22.796], [3.814, 2.579, 17.25], [2.482, 4.247, 17.028], [6.097, 4.344, 24.61], [5.37, 6.197, 19.826], [8.946, 2.602, 22.598], [4.949, 6.096, 24.186], [2.283, 0.849, 23.078], [3.696, 2.605, 22.599], [9.239, 5.92, 20.29], [7.538, 7.847, 23.08], [3.375, 2.548, 20.407], [1.168, 6.096, 22.789], [7.689, 9.574, 18.855], [2.853, 6.645, 18.742], [7.744, 7.905, 20.941], [8.832, 2.546, 20.405], [8.904, 4.355, 24.556], [3.7, 9.595, 22.593], [1.166, 2.598, 22.788], [2.342, 0.825, 21.024], [7.743, 0.712, 20.955], [4.365, 3.571, 19.027], [2.626, 7.884, 20.921], [0.864, 0.654, 18.083], [2.439, 9.594, 18.806], [10.199, 9.596, 24.185], [3.568, 6.022, 20.469], [0.848, 7.845, 24.606], [0.843, 0.849, 24.607], [4.949, 2.598, 24.185], [10.138, 4.778, 16.216], [0.847, 4.345, 24.606], [9.979, 3.972, 19.534], [3.656, 7.848, 24.548], [3.571, 9.823, 20.51], [10.198, 2.598, 24.183], [6.552, 7.687, 19.275], [0.01, 2.246, 17.286], [6.358, 0.666, 19.213], [6.423, 9.596, 22.786], [8.946, 6.099, 22.597], [7.67, 4.218, 17.24], [4.123, 9.236, 16.87], [4.354, 5.818, 17.075], [5.548, 2.934, 14.032], [7.962, 4.374, 20.973], [1.544, 6.272, 14.322], [4.027, 8.589, 12.644], [5.975, 7.626, 17.321], [8.588, 8.044, 16.472], [5.116, 0.979, 17.644], [6.039, 9.479, 13.14], [7.501, 2.014, 13.029], [6.356, 7.204, 13.957], [3.438, 2.451, 15.168], [3.216, 7.374, 15.969], [10.076, 2.161, 14.574], [5.275, 3.708, 16.424], [4.395, 0.028, 14.802]]}, "structure_after_r2SCAN": {"cell_angstrom": [10.5, 10.5, 30.0], "elements": "Si Si O O Si O O Si O Si Si Si O O O O Si Si O O O O Si O O O O O Si O Si O O O O O Si O Si O Si O O O O O O O O O Si O Si Si Si Si O Si O O O O O Si Si O O O O O O Si O O O O O O Hf O O O O O Hf O O Hf O Hf O O Hf O O O Hf Hf O Hf Hf O O Hf O O O O Hf Hf O Hf Hf Hf O O O O Hf O O O O O O O Hf O Hf Hf O O Hf O O O O Hf Hf Hf O Hf O O Ba La La La O Ba O O Ba O La O O O O Ba O O", "tags": "100111101110010111010010101001011010100111000111111010001110000100111010112212212112222221111121121222211212222121211112221111112122212121211122111111111111111111", "positions_angstrom": [[6.952, 5.761, 13.353], [10.06, 7.42, 6.489], [2.42, 7.739, 7.627], [3.596, 8.193, 9.983], [3.2, 0.834, 14.57], [0.634, 3.509, 9.621], [6.141, 5.822, 10.102], [6.4, 3.985, 7.035], [6.043, 10.441, 11.068], [2.723, 1.828, 12.001], [9.988, 9.348, 14.394], [7.18, 6.887, 6.183], [9.618, 8.591, 7.541], [4.227, 2.242, 12.192], [2.889, 2.609, 8.551], [0.704, 9.593, 10.208], [0.494, 3.708, 11.196], [7.43, 4.868, 9.728], [6.654, 5.325, 6.093], [0.26, 5.274, 11.601], [2.307, 5.9, 5.832], [6.117, 7.909, 5.452], [4.927, 5.31, 11.075], [0.992, 3.598, 7.026], [4.215, 4.16, 10.188], [8.722, 7.001, 5.623], [9.777, 7.729, 11.377], [6.251, 1.048, 8.599], [8.091, 9.01, 7.906], [5.698, 4.976, 12.499], [3.432, 8.661, 8.478], [2.264, 1.066, 10.663], [2.228, 0.85, 13.259], [0.709, 1.144, 8.473], [7.392, 3.655, 10.809], [4.889, 4.062, 7.605], [9.402, 6.177, 11.338], [2.571, 5.163, 8.306], [4.986, 8.916, 6.077], [1.798, 7.968, 11.971], [1.62, 0.2, 9.458], [10.494, 9.789, 12.844], [0.806, 8.001, 5.585], [0.138, 6.085, 7.25], [6.625, 2.439, 6.454], [8.38, 9.469, 14.431], [8.224, 1.257, 10.38], [8.337, 5.784, 12.474], [9.731, 2.874, 11.766], [8.784, 5.737, 9.912], [3.384, 7.842, 11.543], [2.778, 10.134, 8.47], [0.454, 8.826, 11.616], [1.266, 2.675, 8.36], [3.678, 4.028, 8.672], [6.469, 0.862, 6.974], [3.695, 6.228, 11.563], [8.182, 2.405, 11.492], [10.564, 10.366, 15.55], [7.447, 4.266, 8.234], [7.717, 10.283, 6.918], [4.834, 8.659, 7.683], [3.55, 8.438, 5.39], [6.991, 0.307, 9.875], [1.484, 5.181, 7.08], [7.299, 7.582, 7.668], [1.733, 3.181, 12.109], [7.797, 9.463, 9.398], [2.546, 0.444, 16.028], [5.354, 0.035, 6.05], [7.156, 4.747, 14.577], [2.321, 7.546, 6.012], [10.283, 8.998, 18.1], [10.498, 7.843, 14.639], [3.558, 3.991, 24.182], [6.003, 7.486, 24.23], [10.047, 0.628, 19.434], [6.323, 5.734, 22.418], [7.44, 0.486, 22.698], [-0.127, 6.0, 18.181], [3.602, 5.73, 22.222], [7.49, 1.939, 18.609], [5.062, 8.964, 19.055], [8.857, 9.233, 22.221], [7.44, 3.985, 22.704], [8.811, 7.486, 24.179], [3.557, 0.486, 24.173], [2.192, 7.483, 22.7], [5.998, 0.481, 24.223], [0.63, 4.118, 17.427], [4.707, 0.727, 20.138], [2.336, 3.952, 20.618], [9.081, 9.32, 19.922], [7.773, 5.931, 18.407], [8.805, 0.488, 24.174], [2.276, 1.629, 18.335], [1.036, 7.535, 18.79], [10.105, 5.733, 23.807], [10.221, 7.535, 20.278], [2.192, 3.985, 22.704], [4.856, 9.231, 23.801], [6.322, 2.236, 22.416], [1.077, 9.234, 22.42], [3.762, 2.32, 16.963], [2.442, 3.954, 16.64], [6.002, 3.981, 24.233], [5.084, 6.065, 19.346], [8.85, 2.239, 22.222], [4.854, 5.732, 23.809], [2.188, 0.486, 22.702], [3.601, 2.242, 22.223], [9.019, 5.646, 19.93], [7.443, 7.483, 22.703], [3.235, 2.187, 20.048], [1.072, 5.733, 22.413], [7.594, 9.26, 18.536], [2.415, 5.974, 18.435], [7.677, 7.476, 20.55], [8.826, 2.239, 20.052], [8.809, 3.991, 24.179], [3.604, 9.231, 22.217], [1.071, 2.234, 22.412], [2.214, 0.448, 20.645], [7.69, 0.389, 20.607], [4.2, 3.383, 18.764], [2.528, 7.526, 20.504], [0.736, 0.359, 17.535], [2.358, 9.22, 18.358], [10.104, 9.233, 23.809], [3.373, 5.613, 20.108], [0.753, 7.481, 24.229], [0.748, 0.486, 24.231], [4.854, 2.234, 23.808], [10.24, 4.576, 15.771], [0.752, 3.982, 24.23], [9.928, 3.764, 19.227], [3.561, 7.484, 24.172], [3.433, 9.467, 20.108], [10.102, 2.234, 23.806], [6.456, 7.438, 18.894], [-0.024, 2.16, 17.029], [6.281, 0.361, 18.926], [6.328, 9.232, 22.41], [8.851, 5.736, 22.221], [7.738, 3.745, 16.959], [4.162, 9.034, 16.519], [4.335, 5.534, 16.919], [5.629, 2.871, 13.882], [7.843, 4.035, 20.609], [1.607, 6.042, 14.193], [4.287, 8.587, 12.566], [5.907, 7.408, 16.947], [8.456, 7.192, 16.022], [5.134, 0.772, 17.334], [6.325, 9.489, 13.087], [7.641, 1.975, 12.942], [6.602, 7.238, 13.776], [3.501, 2.398, 14.845], [3.223, 7.128, 15.783], [10.29, 2.173, 14.387], [5.305, 3.491, 16.227], [4.62, 0.055, 14.498]]}, "run_times": ["melt and quench of 2 cells with the learned potential PET-MAD, 64 runs (162 atoms): 1,986 to 5,332 s each on 4 vCPUs (AMD EPYC, Intel Xeon).", "r²SCAN relaxation, 128 runs (162 atoms): 138 to 1,000 s each on 16 vCPUs (AMD EPYC, Intel Xeon).", "HSE06 single point, 4 runs (162 atoms): 457 to 751 s each on 16 vCPUs (AMD EPYC)."]}